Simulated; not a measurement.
{"formula": "PaIBr2", "space_group": "Imm2", "property": "relaxed structure and formation energy", "method": {"name": "r²SCAN+rVV10", "program": "dft", "known_error": "On compounds of Pa to Cm in our tests, with or without rVV10, it missed over 50 measured formation enthalpies by 0.07 to 0.08 eV per atom and 147 volumes by 2.2% on average. Its competing phases and elements may have used any of our builds. Put on one zero, their energies agreed within 0.13 meV per atom in nine of ten, but about one magnetic run in fifty ended in another state."}, "notes": ["The values with spin–orbit coupling rest on a further run, with no atom moved and the spins started along c. All the others leave it out. With Pa to Cm we haven't tested the coupling's effect on the formation energy against measurement, and it can differ much between functionals and between programs.", "The hull is built from a list of measured and predicted phases of these elements, in the same method. Most of those were relaxed by a learned potential and then loosely by DFT, which in a few left the potential's cell as it was.", "In our tests the cohesive energies of Th to Cm missed by up to 1 eV per atom.", "Our list of phases has no other structure of this formula, so none was compared.", "Few compounds of Pa have been made, so a missing competing phase is likelier than usual.", "A partly filled 5f shell has several states in r²SCAN, and a calculation can end in one that is up to 0.1 eV per atom above the lowest, with another gap and another ranking of the magnetic orders.", "The moments on protactinium are the spins alone, without the orbital moment, which opposes the spin and is usually as large or larger. The real moments on protactinium, and their order, may be quite different, or they may vanish.", "Protactinium has no stable isotope, so this crystal is radioactive.", "Its gap is called direct or indirect in the zone of the magnetic cell, which is twice as large as the crystal's primitive cell and folds its bands. r²SCAN puts the filled 5f levels of protactinium too high and the empty ones too low, so the real gap may be much wider than r²SCAN's, as it was by 1.5 to 2 eV in our tests of three dioxides.", "With spin–orbit coupling a gap in r²SCAN+rVV10 is usually too narrow, so it needn't be nearer the real one than the gap without.", "r²SCAN+rVV10 can choose the wrong magnetic order, or give one to a crystal that really has none."], "values": {"formation_energy_eV_per_atom": -1.4, "energy_above_hull_meV_per_atom": 64, "cohesive_energy_eV_per_atom": 4.22, "band_gap_eV": 0.7, "gap_is_direct": false, "least_direct_gap_eV": 0.79, "density_g_per_cm3": 5.92, "volume_Å3_per_atom": 36.32, "magnetic_order": "antiferromagnetic", "kind_of_order_is_decided_in_this_method": true, "net_moment_μB_per_formula_unit": 0.0, "formation_energy_with_spin_orbit_eV_per_atom": -1.373, "band_gap_with_spin_orbit_eV": 0.56, "dimensions_of_bonding": 1, "is_polar": true, "nearest_neighbours_Å": {"Pa–Br": 2.92, "Pa–I": 3.1}, "neighbours": {"Pa": "4 Br at 2.92 Å and 2 I at 3.10 Å [PaBr₄I₂ trigonal prism]", "I": "2 Pa at 3.10 Å (76° apart)", "Br": "2 Pa at 2.92 Å (81° apart)"}, "shortest_distances_of_other_pairs_Å": {"Pa–Pa": 3.82}, "lowest_mixture_of_other_formulas": [{"formula": "PaBr3", "space_group": "Cmcm", "share_of_atoms": 0.667, "formation_energy_eV_per_atom": -1.637, "structure_is_by_analogy": true}, {"formula": "PaI3", "space_group": "Cmcm", "share_of_atoms": 0.333, "formation_energy_eV_per_atom": -1.118, "structure_is_by_analogy": true}], "energy_above_that_mixture_meV_per_atom": 64}, "structure": {"cell": {"a": 3.816, "b": 10.902, "c": 6.985}, "sites": [["Pa", "2a", 0, 0, 0], ["I", "2b", 0, 0.5, 0.1503], ["Br", "4d", 0, 0.3228, 0.6553]], "relaxed_in": "r²SCAN+rVV10", "before_relaxation": {"source": "a calculated one from the Alexandria database", "space_group": "Imm2", "cell": {"a": 3.816, "b": 12.046, "c": 7.657}, "sites": [["Pa", "2a", 0, 0, 0], ["I", "2b", 0, 0.5, 0.1797], ["Br", "4d", 0, 0.3401, 0.6422]]}}, "notes_on_the_results": {"notes": ["DFT reaches this structure both by itself and after a learned potential has taken the relaxation's first steps. No distortion of lower symmetry was looked for, except any that an order of spins or orbitals brings, so the crystal may be unstable against one.", "Through its 2 I and 4 Br, Pa shares faces with 2 Pa.", "The strongest bonds, judged by their lengths, form chains, and the shortest contact between those is I–Br at 3.96 Å.", "The formation energy is relative to tetragonal Pa, solid I₂ and solid Br₂.", "Spin–orbit coupling changes the gap by at most a third, and on average narrows the direct gaps by under a third of the least one, so the bands are taken not to be inverted by it."]}, "run_times": {"relaxation_and_ground_state": ["The learned potential PET-MAD, first guess at the structure, which DFT may not use (4 atoms): 19 s on 4 vCPUs (Intel Xeon).", "r²SCAN+rVV10 single point, 15 runs: from 10 s (4 atoms, 72 k-points, spin-polarised) to 32 s (4 atoms, 320 k-points, spin-polarised, light settings) on 4 vCPUs (Intel Xeon), summing to 4.6 min.", "r²SCAN+rVV10 single point, 6 runs (spin-polarised, light settings): from 10 s (8 atoms, 128 k-points) to 39 s (8 atoms, 96 k-points) on 16 vCPUs (Intel Xeon), summing to 2.2 min.", "r²SCAN+rVV10 relaxation, 3 runs (4 atoms, spin-polarised): from 13 s (72 k-points, 2 steps) to 40 s (135 k-points, 7 steps) on 4 vCPUs (Intel Xeon), summing to 80 s.", "r²SCAN+rVV10 relaxation, 2 runs (spin-polarised): 16 s (4 atoms, 288 k-points, 2 steps) and 26 s (8 atoms, 144 k-points, 6 steps) on 16 vCPUs (Intel Xeon).", "r²SCAN+rVV10 single point with band energies, 2 runs (8 atoms, 144 k-points, spin-polarised): 21 s (bands at 26 k-points) and 25 s (bands at 114 k-points) on 16 vCPUs (Intel Xeon).", "r²SCAN+rVV10 single point with band energies (8 atoms, 48 k-points, bands at 10 k-points, spin-polarised): 23 s on 4 vCPUs (Intel Xeon).", "r²SCAN+rVV10+SOC single point with band energies, 2 runs (8 atoms, 48 k-points): 17 s (bands at 10 k-points) and 22 s (with a search for the band edges over many further k-points) on 16 vCPUs (Intel Xeon).", "Together these used 96 vCPU-minutes."]}}